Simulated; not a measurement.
{"formula": "Sr4N2F5", "space_group": "Immm", "property": "electric field gradients and quadrupole couplings", "method": {"name": "r²SCAN", "program": "dft", "known_error": "In our tests on 74 crystals, none a known magnet or with a U, 83 quadrupole couplings lay typically 10% from the measured ones, but small ones can be far off, and in four salts with nearly degenerate d orbitals Fe's Mössbauer splittings were mostly 1.6 to 3 times too large."}, "notes": ["The gradients are for atoms at rest. Vzz is the tensor's principal value of largest size. A coupling is the size of eQVzz/h, for the isotope's tabulated quadrupole moment Q (Stone, IAEA, INDC(NDS)-0833, 2021). A site's number counts its element's sites in the structure's order.", "The gradients are those of the magnetic state, whose order, uneven filling of the orbitals or slight distortion can give a site a gradient or an asymmetry that the structure's symmetry forbids. Where it makes a site's atoms differ, the largest is given. An NQR line leaves out the hyperfine field of that order, which would split it.", "The remaining notes are on the crystal's structure and ground state.", "Without a U, r²SCAN can turn an insulating oxide or halide with moments into a metal.", "r²SCAN can give a metal moments that are too large, or that the real one lacks, and can choose the wrong order."], "caution": "Some of these results are doubtful; see the notes after them.", "structure": {"cell": {"a": 3.741, "b": 6.854, "c": 14.886}, "sites": [["Sr", "4g", 0, 0.2577, 0], ["Sr", "4i", 0, 0, 0.2939], ["N", "4i", 0, 0, 0.4549], ["F", "2b", 0, 0.5, 0.5], ["F", "8l", 0, 0.2579, 0.1757]], "relaxed_in": "r²SCAN", "starting_structure": "a calculated one from the Alexandria database"}, "values": {"sites": {"Sr1": {"Vzz_1e21_V_per_m2": -4.47, "asymmetry": 1.0, "isotope": "87Sr", "quadrupole_coupling_size_MHz": 33.0, "highest_NQR_line_MHz": 5.03}, "Sr2": {"Vzz_1e21_V_per_m2": 6.82, "asymmetry": 0.36, "isotope": "87Sr", "quadrupole_coupling_size_MHz": 50.3, "highest_NQR_line_MHz": 8.29}, "N": {"Vzz_1e21_V_per_m2": 4.15, "asymmetry": 0.41, "Vzz_axis": "along c (towards a neighbouring N)", "isotope": "14N", "quadrupole_coupling_size_MHz": 2.05, "highest_NQR_line_MHz": 1.75}, "F1": {"Vzz_1e21_V_per_m2": 1.98, "asymmetry": 0.97}, "F2": {"Vzz_1e21_V_per_m2": 1.38, "asymmetry": 0.0}}}, "ground_state": {"method": "r²SCAN", "program": "dft", "energy_above_hull_meV_per_atom": 107, "magnetic_order": "ferromagnetic", "kind_of_order_is_decided_in_this_method": false}, "notes_on_the_results": {"notes": ["By Löwdin's projections, N's p orbital along the axis of Vzz holds 1.15 electrons, and the two across it 1.40 each on average. These counts move charge from anions to cations, so they compare only between sites with like neighbours, and to about 0.03 electron. In our tests such counts followed large changes of a gradient, but not always those of about 10%.", "At Sr1, Sr2, F1 and F2, a coarser mesh of k-points may change the gradient by up to a quarter, or by 0.04 × 10²¹ V/m² where it is small.", "Where the asymmetry is near 1, Vzz's sign and axis say little.", "The remaining notes are on the crystal's structure and ground state.", "The magnetic order is undecided, since the lowest states are too close to rank with confidence."]}, "run_times": {"this_property": ["r²SCAN single point with electric field gradients, 2 runs (11 atoms, spin-polarised): 25 s (540 k-points) and 46 s (1,080 k-points) on 16 vCPUs (AMD EPYC).", "r²SCAN single point (11 atoms, 768 k-points, spin-polarised): 38 s on 16 vCPUs (AMD EPYC).", "Together these used 29 vCPU-minutes."]}}